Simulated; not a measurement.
{"formula": "Sr3Ce2ZrAs6", "space_group": "C2/m", "property": "orbital make-up of the electronic states", "method": {"name": "r²SCAN+rVV10, with Löwdin's projections of the states", "program": "our DFT code", "known_error": "In our tests on 61 crystals, our DFT code and VASP agreed within 0.05 eV on a centre and 1 point on a share nine times in ten, but another choice of orbitals often changes a share by 10 to 60% of itself, and typically moves a centre by 0.1 eV, or by 0.3 for an early metal's d and 0.7 for a metal's p."}, "notes": ["Our DFT code projects the states on free atoms' orbitals, made orthogonal by Löwdin's method, and our own script averages over energy, so counts and shares are approximate.", "A shell's centre is the mean energy of the middle 80% of its filled states, over all its element's atoms, and its marks are the means around their 10% and 90% points. Its count includes its share of the bonds, so a formally empty shell has one too.", "Energies are from the valence-band top, and states are counted down to −12 eV, or −17 for Ce 5d, Zr 4d, As 4s and As 4p. A shell may have gaps between its marks, so its centre is a mean and needn't be a level. Weight in a distant band can pull a mark far out, and the centre too.", "The shares of the highest filled and the lowest empty state are means over any states that are degenerate with them. Those within 0.3 eV can differ, since a flatter band nearby can outweigh that state.", "The rest of the states lies in shells that aren't named, such as most elements' outer s, or in no orbital, as between the atoms. Most metals' empty p shells aren't projected on, so their neighbours' counts and shares take in part of that weight.", "The empty d shell of Sr is projected on for the shares, and not for the counts.", "The d shells of Sr and Ce are wide enough to take in part of the neighbours' states, so their weight in the filled states can be too high.", "These states are calculated without spin–orbit coupling, which would split Ce 4f.", "The remaining notes are on the crystal's structure and ground state.", "r²SCAN leaves the 4f electron of trivalent Ce at the Fermi level, which can make an insulator a metal. A partly filled 4f shell has several states in r²SCAN, and a calculation can end in one that is up to 0.1 eV per atom above the lowest."], "caution": "The crystal's structure or ground state is in some doubt; see the notes after the results.", "values": {"filled_shells": {"Ce 5d": {"electrons_per_atom": 2.3, "centre_eV": null, "lower_mark_eV": null, "upper_mark_eV": -0.9}, "Ce 4f": {"electrons_per_atom": 1.0, "centre_eV": -0.62, "lower_mark_eV": -1.6, "upper_mark_eV": -0.2}, "Zr 4d": {"electrons_per_atom": 2.7, "centre_eV": null, "lower_mark_eV": null, "upper_mark_eV": -1.1}, "As 4s": {"electrons_per_atom": 1.6, "centre_eV": -9.59, "lower_mark_eV": -10.0, "upper_mark_eV": -8.9}, "As 4p": {"electrons_per_atom": 4.1, "centre_eV": -1.54, "lower_mark_eV": -2.8, "upper_mark_eV": -0.5}}, "shares_within_0.3_eV_of_the_valence_band_top_percent": {"As 4p": 54, "Ce 4f": 34, "Sr 4d": 5, "Ce 5d": 3, "Zr 4d": 1, "the rest": 1}, "shares_within_0.3_eV_of_the_conduction_band_bottom_percent": {"Ce 4f": 93, "Sr 4d": 2, "Zr 4d": 2, "Ce 5d": 2, "As 4p": 1}, "shares_of_the_highest_filled_state_percent": {"Ce 4f": 54, "As 4p": 45, "the rest": 1}, "shares_of_the_lowest_empty_state_percent": {"Ce 4f": 72, "Sr 4d": 10, "Zr 4d": 8, "Ce 5d": 7, "As 4p": 1, "the rest": 2}}, "structure": {"cell": {"a": 7.296, "b": 12.639, "c": 7.468, "beta": 109.04}, "sites": [["Sr", "2a", 0, 0, 0], ["Sr", "4g", 0, 0.3316, 0], ["Ce", "4h", 0, 0.1664, 0.5], ["Zr", "2d", 0, 0.5, 0.5], ["As", "4i", 0.2513, 0, 0.718], ["As", "8j", 0.2333, 0.3391, 0.7175]], "relaxed_in": "r²SCAN+rVV10", "starting_structure": "a calculated one from the Alexandria database"}, "ground_state": {"method": "r²SCAN+rVV10", "program": "our DFT code", "energy_above_hull_meV_per_atom": 5, "magnetic_order": "none"}, "notes_on_the_results": {"notes": ["Part of Ce 5d lies far down, among the s bands, which pull its lower mark down to −9.2 eV, and can pull its centre too, which comes out at −2.53 eV, so neither is given as a value.", "Part of Zr 4d lies far down, among the s bands, which pull its lower mark down to −6.4 eV, and can pull its centre too, which comes out at −2.02 eV, so neither is given as a value.", "The remaining notes are on the crystal's structure and ground state.", "At its size, the gap in r²SCAN+rVV10 is typically 20 to 40% too narrow, by our tests, and can be under half the real one.", "Its Ce comes out tetravalent, with no moment, which is doubtful in a compound without N, O, F or Cl: in our tests Ce was trivalent in all 30 such compounds that had a gap and a measured structure, though most of their formulas ask for that. So the real crystal, if it exists, may have moments on Ce, and then a narrower gap or none, whatever the method's usual error."]}, "run_times": {"this_property": ["Our DFT code, r²SCAN+rVV10 single point with density of states, 2 runs (12 atoms, 100 k-points, 648-point k-mesh for the density of states): 32 to 33 s each on 16 vCPUs (AMD EPYC).", "Of these, the runs added for the analysis of the shells (methods run: r²SCAN+rVV10) used 8.5 vCPU-minutes.", "Of these, the runs added for the analysis of the band edges (methods run: r²SCAN+rVV10) used 8.8 vCPU-minutes.", "A calculation may also rest on runs that weren't added for it."]}}